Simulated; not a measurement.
{"formula": "MnSbS2Cl", "space_group": "Pnma", "property": "electronic permittivity and Born charges", "method": {"name": "HSE06 perturbation theory, with the ions held, on the structure from r²SCAN+rVV10, in its magnetic order and averaged over that order's domains", "program": "dft", "known_error": "In our tests of HSE06 on 15 magnetic insulators, beside four in which it gave no value or didn't finish, the electronic permittivity was typically 6% from the measured one, and no crystal's mean error was much over 10%, except in two compounds of Eu, whose values were 20 and 51% too high."}, "notes": ["The indices and the reflectance, at normal incidence, hold well below the gap and above the vibrations, and the polarisability is by Clausius and Mossotti's relation. A single permittivity is a mean over directions, and the single index and the reflectance follow from the mean electronic permittivity. The principal indices are listed lowest first, and the birefringence is their spread.", "Tensors have x along a and y in the plane of a and b, and a Born tensor is that of the atom at its site's listed position, with a row for each direction of the field. An element's sites are numbered in the structure's order.", "The structure's stability wasn't tested in HSE06.", "The values leave out spin–orbit coupling.", "The remaining notes are on the crystal's structure and ground state.", "Without a U, the gap in r²SCAN+rVV10 of a compound with moments on an open d shell can be several times too narrow.", "r²SCAN+rVV10 can choose the wrong magnetic order, or give one to a crystal that really has none."], "caution": "Some of these results are doubtful; see the notes after them.", "values": {"electronic_permittivity": 7.1, "refractive_index": 2.67, "principal_refractive_indices": [2.477, 2.556, 2.939], "birefringence": 0.462, "reflectance_below_the_gap": 0.206, "electronic_polarisability_Å3_per_formula_unit": 17.4, "electronic_permittivity_tensor": [[6.14, 0, 0], [0, 8.64, 0], [0, 0, 6.53]], "born_charges_e": [{"site": "Mn", "mean": 2.7, "tensor": [[2.37, 0, 0.31], [0, 2.73, 0], [0.92, 0, 3.0]]}, {"site": "Sb", "mean": 4.0, "tensor": [[3.05, 0, 0.38], [0, 5.94, 0], [0.67, 0, 3.0]]}, {"site": "S1", "mean": -2.5, "tensor": [[-2.02, 0, -0.04], [0, -3.19, 0], [0.51, 0, -2.3]]}, {"site": "S2", "mean": -2.51, "tensor": [[-1.83, 0, 0.71], [0, -3.68, 0], [0.75, 0, -2.02]]}, {"site": "Cl", "mean": -1.68, "tensor": [[-1.56, 0, -0.58], [0, -1.8, 0], [-0.24, 0, -1.69]]}]}, "structure": {"cell": {"a": 9.403, "b": 3.805, "c": 12.167}, "sites": [["Mn", "4c", 0.0004, 0.25, 0.2352], ["Sb", "4c", 0.3089, 0.25, 0.9638], ["S", "4c", 0.0522, 0.25, 0.6152], ["S", "4c", 0.2442, 0.25, 0.3227], ["Cl", "4c", 0.439, 0.25, 0.6124]], "relaxed_in": "r²SCAN+rVV10", "starting_structure": "a calculated one from the Materials Project"}, "ground_state": {"method": "r²SCAN+rVV10", "program": "dft", "energy_above_hull_meV_per_atom": 0, "magnetic_order": "antiferromagnetic"}, "notes_on_the_results": {"notes": ["Those differ slightly, which adds to the error of any difference between the runs, and can by itself fail a check.", "The field's first k-mesh was too coarse, so HSE06's response is from a finer one."]}, "run_times": {"this_property": ["HSE06 single point (40 atoms, 6 k-points, spin-polarised): 51 s on 16 vCPUs (AMD EPYC).", "HSE06 DFPT permittivity and Born charges with their ground state (40 atoms, 6 k-points, spin-polarised): 75 min on 32 vCPUs (AMD EPYC).", "PBEsol+U single point, 2 runs (40 atoms, spin-polarised): 9 s (12 k-points) and 24 s (54 k-points) on 16 vCPUs (AMD EPYC).", "PBEsol+U single point with band energies, 3 runs (40 atoms, 54 k-points, spin-polarised): from 41 s (bands at 10 k-points) to 81 s (bands at 56 k-points) on 16 vCPUs (AMD EPYC), summing to 3.2 min.", "PBEsol+U DFPT permittivity and Born charges with their ground state (40 atoms, 6 k-points, spin-polarised): 6.8 min on 16 vCPUs (AMD EPYC).", "PBEsol+U DFPT permittivity and Born charges with their ground state (40 atoms, 24 k-points, further k-points of its own for the field's response, spin-polarised): 6.0 min on 16 vCPUs (AMD EPYC).", "HSE06 DFPT permittivity and Born charges with their ground state (40 atoms, 24 k-points, further k-points of its own for the field's response, spin-polarised): 50 min on 32 vCPUs (AMD EPYC).", "Together these used 71 vCPU-hours."]}}